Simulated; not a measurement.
{"formula": "Ag3Cl2F", "space_group": "I4/mmm", "property": "orbital make-up of the electronic states", "method": {"name": "r²SCAN, with Löwdin's projections of the states", "program": "our DFT code", "known_error": "In our tests on 61 crystals, our DFT code and VASP agreed within 0.05 eV on a centre and 1 point on a share nine times in ten, but another choice of orbitals often changes a share by 10 to 60% of itself, and typically moves a centre by 0.1 eV, or by 0.3 for an early metal's d and 0.7 for a metal's p."}, "notes": ["Our DFT code projects the states on free atoms' orbitals, made orthogonal by Löwdin's method, and our own script averages over energy, so counts and shares are approximate.", "A shell's centre is the mean energy of the middle 80% of its filled states, over all its element's atoms, and its marks are the means around their 10% and 90% points. Its count includes its share of the bonds, so a formally empty shell has one too.", "What a shell has below the lowest energy that is counted, as in the 2s bands of N, O and F, is left out, so its count can be short.", "Energies are from the valence-band top, and states are counted down to −12 eV. A shell may have gaps between its marks, so its centre is a mean and needn't be a level. Weight in a distant band can pull a mark far out, and the centre too.", "The shares of the highest filled and the lowest empty state are means over any states that are degenerate with them. Those within 0.3 eV can differ, since a flatter band nearby can outweigh that state.", "The remaining notes are on the crystal's structure and ground state.", "r²SCAN puts Cu's and Ag's filled d levels too high, so such a compound's gap is typically 1 to 2 eV too narrow, and can close."], "caution": "Some of these results are doubtful; see the notes after them.", "structure": {"cell": {"a": 3.843, "c": 15.645}, "sites": [["Ag", "2a", 0, 0, 0], ["Ag", "4e", 0, 0, 0.3487], ["Cl", "4e", 0, 0, 0.1629], ["F", "2b", 0, 0, 0.5]], "relaxed_in": "r²SCAN", "starting_structure": "a calculated one, made by putting other elements into a structure from the Materials Project or the Crystallography Open Database and relaxing it with the learned potential PET-OMat"}, "values": {"filled_shells": {"Ag 4d": {"electrons_per_atom": 9.9, "centre_eV": -2.12, "lower_mark_eV": -4.0, "upper_mark_eV": -1.0}, "Cl 3p": {"electrons_per_atom": 5.6, "centre_eV": -3.82, "lower_mark_eV": -5.2, "upper_mark_eV": -0.9}, "F 2p": {"electrons_per_atom": 5.7, "centre_eV": -3.46, "lower_mark_eV": -4.5, "upper_mark_eV": -1.2}}, "shares_within_0.3_eV_of_the_valence_band_top_percent": {"Ag 4d": 56, "Cl 3p": 37, "F 2p": 6, "the rest": 2}, "shares_within_0.3_eV_of_the_conduction_band_bottom_percent": {"Cl 3p": 6, "Ag 4d": 4, "F 2p": 1, "the rest": 89}, "shares_of_the_highest_filled_state_percent": {"Ag 4d": 53, "Cl 3p": 47}, "shares_of_the_lowest_empty_state_percent": {"Ag 4d": 5, "Cl 3p": 3, "the rest": 92}}, "ground_state": {"method": "r²SCAN", "program": "our DFT code", "energy_above_hull_meV_per_atom": 15, "magnetic_order": "none"}, "notes_on_the_results": {"notes": ["The rest of the states lies in shells that aren't named, such as most elements' outer s, or in no orbital, as between the atoms. At the conduction-band bottom it is so large that the named shells are a poor description. Most metals' empty p shells aren't projected on, so their neighbours' counts and shares take in part of that weight."]}, "run_times": {"this_property": ["Our DFT code, r²SCAN single point with density of states (6 atoms, 7×7×7 k-mesh, 15×15×15 k-mesh for the density of states): 14 s on 16 vCPUs (Intel Xeon)."]}}